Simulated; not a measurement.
{"formula": "KTl2Cl3", "space_group": "Immm", "property": "relaxed structure and formation energy", "method": {"name": "r²SCAN+rVV10", "program": "our DFT code"}, "notes": ["A learned potential took the relaxation's first steps, and DFT finished it. No distortion of lower symmetry was looked for, except any that an order of spins or orbitals brings, so the crystal may be unstable against one.", "The values with spin–orbit coupling rest on a further run, with no atom moved. All the others leave it out. In our tests on six compounds, our DFT code and VASP differed by 0.01 eV per atom on average in the coupling's effect on the formation energy.", "The hull is built from a list of measured and predicted phases of these elements, in the same method. Most of those were relaxed by a learned potential and then loosely by DFT, which in a few left the potential's cell as it was.", "Without spin–orbit coupling, which lowers free atoms of Tl, Pb, Bi and Po, the cohesive energy is too high.", "A label such as Cl1 counts that element's sites, in the structure's order.", "The formation energy is relative to bcc K, hcp Tl and Cl₂ molecules.", "Our list of phases has no other structure of this formula, so none was compared.", "Without spin–orbit coupling, the gap in r²SCAN+rVV10 of a halide of Tl or Pb is typically about 10% too narrow.", "With spin–orbit coupling a gap in r²SCAN+rVV10 is usually too narrow, so it needn't be nearer the real one than the gap without."], "structure": {"cell": {"a": 4.44, "b": 6.312, "c": 13.513}, "sites": [["K", "2a", 0, 0, 0], ["Tl", "4i", 0, 0, 0.3318], ["Cl", "2d", 0.5, 0, 0.5], ["Cl", "4j", 0.5, 0, 0.1593]], "relaxed_in": "r²SCAN+rVV10", "before_relaxation": {"source": "a calculated one from the Alexandria database", "space_group": "Immm", "cell": {"a": 4.569, "b": 6.451, "c": 13.739}, "sites": [["K", "2a", 0, 0, 0], ["Tl", "4i", 0, 0, 0.3329], ["Cl", "2d", 0.5, 0, 0.5], ["Cl", "4j", 0.5, 0, 0.1608]]}}, "values": {"formation_energy_eV_per_atom": -1.547, "energy_above_hull_meV_per_atom": 25, "cohesive_energy_eV_per_atom": 3.14, "band_gap_eV": 3.31, "gap_is_direct": false, "least_direct_gap_eV": 3.38, "density_g_per_cm3": 4.86, "volume_Å3_per_atom": 31.56, "magnetic_order": "none", "formation_energy_with_spin_orbit_eV_per_atom": -1.488, "band_gap_with_spin_orbit_eV": 3.05, "least_direct_gap_with_spin_orbit_eV": 3.13, "dimensions_of_bonding": 3, "is_polar": false, "nearest_neighbours_Å": {"K–Cl": 3.09, "Tl–Cl": 3.16}, "neighbours": {"K": "6 Cl (4 at 3.09 and 2 at 3.16 Å) [KCl₆ octahedron]", "Tl": "6 Cl (2 at 3.16, 2 at 3.18 and 2 at 3.22 Å) [TlCl₆ octahedron]", "Cl1": "2 K at 3.16 Å and 4 Tl at 3.18 Å", "Cl2": "2 K at 3.09 Å and 4 Tl (2 at 3.16 and 2 at 3.22 Å)"}, "lowest_mixture_of_other_formulas": [{"formula": "TlCl", "space_group": "Pm-3m", "share_of_atoms": 0.667, "formation_energy_eV_per_atom": -1.214, "structure_is_from": "the Materials Project"}, {"formula": "KCl", "space_group": "Fm-3m", "share_of_atoms": 0.333, "formation_energy_eV_per_atom": -2.288, "structure_is_from": "the Materials Project"}], "energy_above_that_mixture_meV_per_atom": 25}, "notes_on_the_results": {"notes": ["Through its 6 Cl, Tl shares edges with 7 Tl, and corners with 4 Tl (Tl–Cl–Tl 176 to 180°). That count leaves out K.", "The relaxed crystal is itself among the listed phases, one from Alexandria.", "No moments survive from a start with parallel spins.", "The band gap is indirect, from a point near k = (0, 0.51, 0) to the zone-boundary point k = (0.5, 0.5, 0). The least direct gap lies at the zone-boundary point k = (0.5, 0.5, 0). Here k is in the reciprocal axes of the conventional cell."], "on_the_method": {"known_error": "On compounds with a large volume per atom in our tests, it missed measured formation enthalpies by 0.06 eV per atom and volumes by 1.7% on average. Its competing phases and elements may have used any of our builds. Put on one zero, their energies agreed within 0.13 meV per atom in nine of ten, but about one magnetic run in fifty ended in another state."}}, "run_times": {"relaxation_and_ground_state": ["The learned potential PET-MAD, first guess at the structure, which DFT may not use (6 atoms): 12 s on 4 vCPUs (AMD EPYC).", "Our DFT code, r²SCAN+rVV10 single point, 2 runs (6 atoms, 48 k-points): 5 s and 7 s (spin-polarised) on 4 vCPUs (AMD EPYC).", "Our DFT code, r²SCAN+rVV10 relaxation (6 atoms, 48 k-points, 7 steps): 12 s on 4 vCPUs (AMD EPYC).", "Our DFT code, r²SCAN+rVV10 relaxation (6 atoms, 192 k-points, 4 steps): 8 s on 16 vCPUs (AMD EPYC).", "Our DFT code, r²SCAN+rVV10 single point with band energies, 2 runs (6 atoms, 48 k-points): 10 s (bands at 78 k-points) and 10 s (bands at 26 k-points) on 4 vCPUs.", "Our DFT code, r²SCAN+rVV10+SOC single point with band energies (6 atoms, 48 k-points, bands at 9 k-points): 11 s on 4 vCPUs (AMD EPYC).", "Our DFT code, r²SCAN+rVV10+SOC single point with band energies (6 atoms, 48 k-points, with a search for the band edges over many further k-points): 6 s on 16 vCPUs (AMD EPYC).", "Together these used 8.2 vCPU-minutes."]}}